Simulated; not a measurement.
{"formula": "C16H8In2O10", "space_group": "I4_122", "property": "electric field gradients and quadrupole couplings", "method": {"name": "r²SCAN+rVV10", "program": "dft", "known_error": "In our tests on 74 crystals, 83 quadrupole couplings of various elements lay typically 10% from the measured ones, and within 25% four times in five, though small ones can be far off."}, "notes": ["The gradients are for atoms at rest. Vzz is the tensor's principal value of largest size. A coupling is the size of eQVzz/h, for the isotope's tabulated quadrupole moment Q (Stone, IAEA, INDC(NDS)-0833, 2021). A site's number counts its element's sites in the structure's order.", "Spin–orbit coupling is left out, which can move the gradients at and beside In. In our tests it moved some heavy elements' by next to nothing, and Bi's in Bi₂Se₃ by over half.", "Our tests had no ²H. Where water or a CH₃, NH₃ or NH₄ group turns, a measured coupling is an average, and can be far smaller.", "The remaining notes are on the crystal's structure and ground state.", "The gap in r²SCAN+rVV10 is typically 20 to 30% too narrow, by our tests."], "caution": "Some of these results are doubtful; see the notes after them.", "structure": {"cell": {"a": 15.53, "c": 12.377}, "sites": [["In", "8e", 0.1857, 0.8143, 0], ["H", "8c", 0, 0, 0.1257], ["H", "8f", 0.6864, 0.25, 0.125], ["H", "16g", 0.0641, 0.6228, 0.8261], ["C", "8c", 0, 0, 0.213], ["C", "8c", 0, 0, 0.4403], ["C", "16g", 0.0368, 0.5678, 0.8678], ["C", "16g", 0.0388, 0.5668, 0.9803], ["C", "16g", 0.0842, 0.6368, 0.0403], ["O", "8f", 0.7482, 0.25, 0.125], ["O", "16g", 0.095, 0.7074, 0.992], ["O", "16g", 0.1091, 0.6181, 0.1347]], "relaxed_in": "r²SCAN+rVV10", "starting_structure": "a measured one from the Crystallography Open Database"}, "values": {"sites": {"In": {"Vzz_1e21_V_per_m2": 7.32, "asymmetry": 0.37, "Vzz_axis": "towards a neighbouring O", "isotope": "115In", "quadrupole_coupling_size_MHz": 137, "highest_NQR_line_MHz": 22.5}, "H1": {"Vzz_1e21_V_per_m2": 2.88, "asymmetry": 0.04, "isotope": "2H", "quadrupole_coupling_size_MHz": 0.199, "highest_NQR_line_MHz": 0.151}, "H2": {"Vzz_1e21_V_per_m2": 4.65, "asymmetry": 0.07, "isotope": "2H", "quadrupole_coupling_size_MHz": 0.321, "highest_NQR_line_MHz": 0.246}, "H3": {"Vzz_1e21_V_per_m2": 2.87, "asymmetry": 0.05, "isotope": "2H", "quadrupole_coupling_size_MHz": 0.198, "highest_NQR_line_MHz": 0.151}, "C1": {"Vzz_1e21_V_per_m2": 3.62, "asymmetry": 0.09}, "C2": {"Vzz_1e21_V_per_m2": 2.55, "asymmetry": 0.37}, "C3": {"Vzz_1e21_V_per_m2": 3.21, "asymmetry": 0.02}, "C4": {"Vzz_1e21_V_per_m2": 2.32, "asymmetry": 0.57}, "C5": {"Vzz_1e21_V_per_m2": 3.75, "asymmetry": 0.52}, "O1": {"Vzz_1e21_V_per_m2": 13.3, "asymmetry": 0.86, "isotope": "17O", "quadrupole_coupling_size_MHz": 8.23, "highest_NQR_line_MHz": 2.23}, "O2": {"Vzz_1e21_V_per_m2": -12.4, "asymmetry": 0.82, "isotope": "17O", "quadrupole_coupling_size_MHz": 7.66, "highest_NQR_line_MHz": 2.09}, "O3": {"Vzz_1e21_V_per_m2": -11.5, "asymmetry": 0.96, "isotope": "17O", "quadrupole_coupling_size_MHz": 7.11, "highest_NQR_line_MHz": 1.89}}}, "ground_state": {"method": "r²SCAN+rVV10", "program": "dft", "energy_above_hull_meV_per_atom": 179, "magnetic_order": "none"}, "notes_on_the_results": {"notes": ["By Löwdin's projections, In's p orbital along the axis of Vzz holds 0.35 electrons, and the two across it 0.36 each on average. These counts move charge from anions to cations, so they compare only between sites with like neighbours, and to about 0.03 electron. In our tests an imbalance of under 0.2 electron followed the gradient poorly.", "Where the asymmetry is near 1, Vzz's sign and axis say little."]}, "run_times": {"this_property": ["r²SCAN+rVV10 single point with electric field gradients (72 atoms, 3×3×3 k-mesh): 39 s on 16 vCPUs (AMD EPYC).", "r²SCAN+rVV10 single point (72 atoms, 3×3×3 k-mesh): 56 s on 16 vCPUs (AMD EPYC).", "Together these used 25 vCPU-minutes."]}}